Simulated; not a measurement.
{"formula": "La2Rh6B", "space_group": "Fm-3m", "property": "electric field gradients and quadrupole couplings", "method": {"name": "r²SCAN", "program": "dft", "known_error": "In our tests on 74 crystals, 83 quadrupole couplings of various elements lay typically 10% from the measured ones, and within 25% four times in five, though small ones can be far off."}, "notes": ["The gradients are for atoms at rest. Vzz is the tensor's principal value of largest size."], "values": {"sites": {"La": {"Vzz_1e21_V_per_m2": 0.0}, "Rh": {"Vzz_1e21_V_per_m2": -5.75, "asymmetry": 0.0, "Vzz_axis": "along ⟨100⟩ (towards a neighbouring B)"}, "B": {"Vzz_1e21_V_per_m2": 0.0}}}, "structure": {"cell": {"a": 8.351}, "sites": [["La", "8c", 0.25, 0.25, 0.25], ["Rh", "24e", 0.2559, 0, 0], ["B", "4a", 0, 0, 0]], "relaxed_in": "r²SCAN", "starting_structure": "a calculated one from the Alexandria database"}, "ground_state": {"method": "r²SCAN", "program": "dft", "energy_above_hull_meV_per_atom": 34, "magnetic_order": "none"}, "notes_on_the_results": {"notes": ["Among the atoms of Rh, Vzz lies along 3 different directions.", "By Löwdin's projections, Rh's d orbitals hold 8.29 electrons, and dxy + dx²−y² − (dxz + dyz)/2 − dz² is +0.24, with z along the axis of Vzz. These counts move charge from anions to cations, so they compare only between sites with like neighbours, and to about 0.03 electron. A positive imbalance makes Vzz more positive, but uneven p orbitals, which aren't counted, often outweigh it."]}, "run_times": {"this_property": ["r²SCAN single point with electric field gradients, 2 runs (9 atoms): 12 s (11×11×11 k-mesh) and 21 s (14×14×14 k-mesh) on 4 vCPUs (AMD EPYC).", "r²SCAN single point (9 atoms, 9×9×9 k-mesh): 13 s on 4 vCPUs (AMD EPYC).", "Together these used 3.1 vCPU-minutes."]}}